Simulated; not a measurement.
{"formula": "Bi4Mg(P2O7)4", "space_group": "P1", "property": "refractive index and optical absorption", "method": {"name": "r²SCAN by independent particles, moved to HSE06's gap, without excitons, local fields, phonons or spin–orbit coupling", "program": "dft", "known_error": "In our tests on 54 crystals with direct gaps over 1.2 eV, it missed the refractive index measured below the gap by 3% on average, while Abbe numbers were about a quarter too high, and absorption near the edge was often only half the measured."}, "notes": ["The onsets share the error of HSE06's gap. In our tests on 150 semiconductors to which it gave 1 to 4 eV, HSE06 missed the measured gap by 0.3 eV on average, and was up to about 1 eV too narrow in ionic ones.", "Coordinates of k are in the reciprocal axes of the conventional cell."], "caution": "Some of these results are doubtful; see the notes after them.", "structure": {"cell": {"a": 5.125, "b": 8.889, "c": 13.236, "alpha": 77.73, "beta": 88.97, "gamma": 87.98}, "sites": [["Bi", "1a", 0, 0, 0], ["Bi", "1a", 0.0227, 0.5669, 0.4938], ["Bi", "1a", 0.5448, 0.4863, 0.0368], ["Bi", "1a", 0.577, 1.017, 0.5319], ["Mg", "1a", 0.0449, 0.167, 0.7297], ["P", "1a", 0.0356, 0.6661, 0.8904], ["P", "1a", 0.0442, 0.2853, 0.1656], ["P", "1a", 0.0422, 0.2367, 0.4005], ["P", "1a", 0.0654, 0.8291, 0.6714], ["P", "1a", 0.4779, 0.81, 0.1278], ["P", "1a", 0.5101, 0.245, 0.8613], ["P", "1a", 0.5247, 0.7653, 0.3581], ["P", "1a", 0.532, 0.3642, 0.6476], ["O", "1a", 0.0311, 0.6814, 0.7706], ["O", "1a", 0.1009, 0.2197, 0.2817], ["O", "1a", 0.1026, 0.1595, 0.1095], ["O", "1a", 0.1543, 0.3893, 0.4076], ["O", "1a", 0.1873, 0.7997, 0.1156], ["O", "1a", 0.1849, 0.0961, 0.4646], ["O", "1a", 0.2081, 0.4312, 0.1285], ["O", "1a", 0.2394, 0.7281, 0.3785], ["O", "1a", 0.2893, 0.138, 0.8551], ["O", "1a", 0.3277, 0.6388, 0.9214], ["O", "1a", 0.3554, 0.837, 0.6512], ["O", "1a", 0.3703, 0.2256, 0.6421], ["O", "1a", 0.4468, 0.5137, 0.579], ["O", "1a", 0.4812, 0.3885, 0.7675], ["O", "1a", 0.4734, 0.3041, 0.9625], ["O", "1a", 0.5497, 0.8399, 0.2356], ["O", "1a", 0.5862, 0.9465, 0.0505], ["O", "1a", 0.61, 0.8964, 0.405], ["O", "1a", 0.6256, 0.6562, 0.1192], ["O", "1a", 0.7092, 0.6267, 0.3761], ["O", "1a", 0.7523, 0.3409, 0.1575], ["O", "1a", 0.7509, 0.2277, 0.417], ["O", "1a", 0.7789, 0.171, 0.854], ["O", "1a", 0.8242, 0.329, 0.64], ["O", "1a", 0.8837, 0.5189, 0.9377], ["O", "1a", 0.9096, 0.7851, 0.5866], ["O", "1a", 0.9158, 0.807, 0.9189], ["O", "1a", 0.9446, 0.9713, 0.7021]], "relaxed_in": "r²SCAN", "starting_structure": "a calculated one from the Materials Project"}, "values": {"refractive_index_at_long_wavelengths": 1.83, "electronic_permittivity": 3.34, "refractive_index_at_589_nm": 1.82, "refractive_index_at_589_nm_by_polarisation": {"at 36° from b": 1.77, "at 46° from a": 1.83, "at 46° from c": 1.87}, "birefringence_at_long_wavelengths": 0.061, "birefringence_at_589_nm": 0.099, "abbe_number": null, "onset_of_direct_absorption_at_1_per_μm_eV": 1.24, "onset_above_band_gap_eV": 0.04, "onset_of_direct_absorption_at_10_per_μm_eV": 3.51, "direct_absorption_at_589_nm_per_μm": 2.9, "efficiency_of_an_ideal_solar_cell_0.5_μm_thick_by_direct_absorption_percent": 24.8}, "ground_state": {"method": "r²SCAN", "program": "dft", "energy_above_hull_meV_per_atom": 70, "magnetic_order": "none"}, "notes_on_the_results": {"notes": ["Every transition is moved up by 0.74 eV, which makes the least direct gap 1.24 eV, as in HSE06. The band gap in HSE06 is 1.19 eV, and without phonons nothing is absorbed between the two.", "The transition across r²SCAN's least direct gap, at a point near k = (−0.15, 0.42, 0.13), is forbidden or nearly so: its Kane energy 2|p|²/m is under 0.01 eV. No transition at that point up to 3.0 eV higher has a mean Kane energy of 1 eV.", "Some polarisation reaches 1 per μm at 1.24 eV, and at 2.03 eV all of them do, a spread of 0.79 eV. The first polarisation lies at 19° from b and the last at 32° from a, 87° apart. In between, the strongest absorption falls back to 0.21 per μm, at 1.65 eV.", "Up to 8 eV, the mean ε₂, smoothed by 0.1 eV, has peaks of 0.68 at 2.2 eV, 0.85 at 3.6 eV, 0.76 at 4.5 eV and 2.5 at 7.5 eV.", "Light of 589 nm lies above the direct gap, so the index there is the real part of a complex one, which we haven't tested and which can change fast with the wavelength. The mean index doesn't rise from 656 nm to 486, where it is 1.92 and 1.81, so it has no Abbe number.", "Sunlight (AM1.5G) offers 40.3 mA/cm² above the band gap of 1.19 eV, of which a film 500 nm thick on a mirror, with no reflection at its front, absorbs 30.2. With only the radiative loss of a perfect absorber with that gap, a film's efficiency would be 24.8%. That is as uncertain as the absorption near the edge.", "The shift exceeds the gap that it corrects, so the strength of the absorption near the edge is uncertain. If p, d or f levels of Bi form a band edge, spin–orbit coupling mixes them, which can brighten a weak or forbidden transition, though not one that parity forbids, and can shrink the spread between polarisations.", "The remaining notes are on the crystal's structure and ground state.", "Learned potentials relaxed some other structures of this formula and put them higher, and DFT didn't calculate them, so one may still be lower.", "The ground state's band edges weren't searched for again with spin–orbit coupling, so its gap with that may be too wide.", "In r²SCAN, a gap as narrow as this crystal's is often half the real one, or less."]}, "run_times": {"this_property": ["HSE06 single point with band energies (41 atoms, 24 k-points, bands at 7 k-points): 70 s on 32 vCPUs (AMD EPYC).", "r²SCAN single point with independent-particle optics (41 atoms, 64 k-points, 264 bands, k·p interpolation between the k-points): 2.4 min on 16 vCPUs (Intel Xeon).", "r²SCAN single point with independent-particle optics (41 atoms, 64 k-points, 1 k-point for the optics, 53 empty bands): 71 s on 16 vCPUs (AMD EPYC).", "Together these used 95 vCPU-minutes."]}}